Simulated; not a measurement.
{"series": "Ions by the loss of X from ReO3X, in the gas", "what_changes": "the ligand X", "about": "These values are gathered from the members' own records, and the series may have further members that aren't given here. A pair of members is compared in the methods that have both. The methods disagree on it if two put it in opposite orders, each by more than any stated margin, and it's otherwise too close to tell if one is within that margin. Signs are counted likewise. A percentage is null where the mean size is within the margin. Agreement between methods doesn't show that they're right.", "quantities": [{"quantity": "the threshold at 0 K of dissociative attachment, with the electron on what is lost, in eV", "methods_and_checks": ["A threshold is the least energy that an electron has to bring for the parts at rest, with no barrier or resonance calculated, and a negative one means that the step gives out energy. Single points in PySCF, in a triple-zeta basis with diffuse functions (quadruple zeta for CCSD(T)), on ωB97X-D3(BJ) structures, with a shared spin–orbit shift and, unless the value is vertical, zero-point energy. A member may never have been made. Each ion has the lowest form that any start reached. Other isomers weren't searched for, and may lie lower. Thresholds of attachment aren't checked against measurements."], "members": [{"member": "e⁻ + ReO3H → ReO3 + H⁻ (X = H)", "ωB97M-V": 2.68, "PBE0-D3(BJ)": 2.8, "r²SCAN-D4": 2.78, "B2GP-PLYP-D3(BJ)": 2.97, "CCSD(T)": 2.74}, {"member": "e⁻ + ReO3Me → ReO3 + CH3⁻ (X = Me)", "ωB97M-V": 3.39, "PBE0-D3(BJ)": 3.55, "r²SCAN-D4": 3.53, "B2GP-PLYP-D3(BJ)": 3.59, "CCSD(T)": 3.37}, {"member": "e⁻ + ReO3F → ReO3 + F⁻ (X = F)", "ωB97M-V": 2.01, "PBE0-D3(BJ)": 2.16, "r²SCAN-D4": 2.36, "B2GP-PLYP-D3(BJ)": 2.18, "CCSD(T)": 2.04}, {"member": "e⁻ + ReO3Cl → ReO3 + Cl⁻ (X = Cl)", "ωB97M-V": 0.5, "PBE0-D3(BJ)": 0.71, "r²SCAN-D4": 0.82, "B2GP-PLYP-D3(BJ)": 0.85, "CCSD(T)": 0.63}, {"member": "e⁻ + ReO3Br → ReO3 + Br⁻ (X = Br)", "ωB97M-V": 0.17, "PBE0-D3(BJ)": 0.39, "r²SCAN-D4": 0.48, "B2GP-PLYP-D3(BJ)": 0.6, "CCSD(T)": 0.3}, {"member": "e⁻ + ReO3(NH2) → ReO3 + NH2⁻ (X = NH2, amido)", "ωB97M-V": 3.27, "PBE0-D3(BJ)": 3.47, "r²SCAN-D4": 3.51, "B2GP-PLYP-D3(BJ)": 3.47, "CCSD(T)": 3.22}, {"member": "e⁻ + ReO3(OH) → ReO3 + OH⁻ (X = OH, hydroxo)", "ωB97M-V": 2.8, "PBE0-D3(BJ)": 2.99, "r²SCAN-D4": 3.1, "B2GP-PLYP-D3(BJ)": 2.97, "CCSD(T)": 2.77}, {"member": "e⁻ + ReO3(OMe) → ReO3 + OCH3⁻ (X = OMe, methoxo)", "ωB97M-V": 2.61, "PBE0-D3(BJ)": 2.73, "r²SCAN-D4": 2.84, "B2GP-PLYP-D3(BJ)": 2.89, "CCSD(T)": 2.66}], "agreement": {"margin": 0.05, "all methods": {"on_each_member's_sign": {"agree": 8, "disagree": 0}, "on_each_pair's_order": {"agree": 25, "disagree": 1, "too_close_to_tell": 2}}, "PBE0-D3(BJ) against ωB97M-V": {"on_each_member's_sign": {"agree": 8, "disagree": 0}, "on_each_pair's_order": {"agree": 28, "disagree": 0}, "mean_difference": 0.171, "mean_absolute_difference_as_percent_of_the_mean_size": 7.9, "mean_absolute_difference_in_changes_between_members_as_percent_of_their_mean_size": 3.4}, "r²SCAN-D4 against ωB97M-V": {"on_each_member's_sign": {"agree": 8, "disagree": 0}, "on_each_pair's_order": {"agree": 26, "disagree": 1, "too_close_to_tell": 1}, "mean_difference": 0.249, "mean_absolute_difference_as_percent_of_the_mean_size": 11.4, "mean_absolute_difference_in_changes_between_members_as_percent_of_their_mean_size": 7.6}, "B2GP-PLYP-D3(BJ) against ωB97M-V": {"on_each_member's_sign": {"agree": 8, "disagree": 0}, "on_each_pair's_order": {"agree": 27, "disagree": 0, "too_close_to_tell": 1}, "mean_difference": 0.261, "mean_absolute_difference_as_percent_of_the_mean_size": 12.0, "mean_absolute_difference_in_changes_between_members_as_percent_of_their_mean_size": 7.9}, "CCSD(T) against ωB97M-V": {"on_each_member's_sign": {"agree": 8, "disagree": 0}, "on_each_pair's_order": {"agree": 27, "disagree": 0, "too_close_to_tell": 1}, "mean_difference": 0.0375, "mean_absolute_difference_as_percent_of_the_mean_size": 2.9, "mean_absolute_difference_in_changes_between_members_as_percent_of_their_mean_size": 6.0}}}, {"quantity": "the threshold at 0 K of dissociative ionisation, in eV", "methods_and_checks": ["A threshold is the least energy that an electron has to bring for the parts at rest, with no barrier or resonance calculated, and a negative one means that the step gives out energy. Single points in PySCF, in a triple-zeta basis with diffuse functions (quadruple zeta for CCSD(T)), on ωB97X-D3(BJ) structures, with a shared spin–orbit shift and, unless the value is vertical, zero-point energy. A member may never have been made. Each ion has the lowest form that any start reached. Other isomers weren't searched for, and may lie lower. The check that follows covers only the members that are marked as within it. On 16 measured thresholds of dissociative ionisation (of halomethanes, three hydrides and three carbonyls), ωB97M-V is off by a mean of 0.25 eV (2.1%), which passes the limit of 3% that was set beforehand, as do its trends."], "members": [{"member": "e⁻ + ReO3H → ReO3⁺ + H + 2 e⁻ (X = H)", "ωB97M-V": 14.19, "PBE0-D3(BJ)": 13.98, "r²SCAN-D4": 13.92, "B2GP-PLYP-D3(BJ)": 13.69, "CCSD(T)": 13.87}, {"member": "e⁻ + ReO3Me → ReO3⁺ + CH3 + 2 e⁻ (X = Me)", "note": "ωB97M-V is 0.37 eV from CCSD(T) for this value, so the main value is unsure.", "ωB97M-V": 14.2, "PBE0-D3(BJ)": 14.08, "r²SCAN-D4": 13.86, "B2GP-PLYP-D3(BJ)": 13.75, "CCSD(T)": 13.83}, {"member": "e⁻ + ReO3F → ReO3⁺ + F + 2 e⁻ (X = F)", "ωB97M-V": 16.1, "PBE0-D3(BJ)": 15.98, "r²SCAN-D4": 16.11, "B2GP-PLYP-D3(BJ)": 15.74, "CCSD(T)": 15.79}, {"member": "e⁻ + ReO3Cl → ReO3⁺ + Cl + 2 e⁻ (X = Cl)", "ωB97M-V": 14.83, "PBE0-D3(BJ)": 14.82, "r²SCAN-D4": 14.85, "B2GP-PLYP-D3(BJ)": 14.57, "CCSD(T)": 14.56}, {"member": "e⁻ + ReO3Br → ReO3⁺ + Br + 2 e⁻ (X = Br)", "ωB97M-V": 14.15, "PBE0-D3(BJ)": 14.24, "r²SCAN-D4": 14.28, "B2GP-PLYP-D3(BJ)": 14.04, "CCSD(T)": 13.96}, {"member": "e⁻ + ReO3(NH2) → ReO3⁺ + NH2 + 2 e⁻ (X = NH2, amido)", "ωB97M-V": 14.69, "PBE0-D3(BJ)": 14.61, "r²SCAN-D4": 14.5, "B2GP-PLYP-D3(BJ)": 14.32, "CCSD(T)": 14.34}, {"member": "e⁻ + ReO3(OH) → ReO3⁺ + OH + 2 e⁻ (X = OH, hydroxo)", "ωB97M-V": 15.25, "PBE0-D3(BJ)": 15.16, "r²SCAN-D4": 15.18, "B2GP-PLYP-D3(BJ)": 14.91, "CCSD(T)": 14.95}, {"member": "e⁻ + ReO3(OMe) → ReO3⁺ + OCH3 + 2 e⁻ (X = OMe, methoxo)", "ωB97M-V": 14.82, "PBE0-D3(BJ)": 14.71, "r²SCAN-D4": 14.7, "B2GP-PLYP-D3(BJ)": 14.6, "CCSD(T)": 14.6}], "agreement": {"margin": 0.05, "all methods": {"on_each_member's_sign": {"agree": 8, "disagree": 0}, "on_each_pair's_order": {"agree": 24, "disagree": 1, "too_close_to_tell": 3}}, "PBE0-D3(BJ) against ωB97M-V": {"on_each_member's_sign": {"agree": 8, "disagree": 0}, "on_each_pair's_order": {"agree": 24, "disagree": 0, "too_close_to_tell": 4}, "mean_difference": -0.0812, "mean_absolute_difference_as_percent_of_the_mean_size": 0.7, "mean_absolute_difference_in_changes_between_members_as_percent_of_their_mean_size": 13.3}, "r²SCAN-D4 against ωB97M-V": {"on_each_member's_sign": {"agree": 8, "disagree": 0}, "on_each_pair's_order": {"agree": 24, "disagree": 0, "too_close_to_tell": 4}, "mean_difference": -0.104, "mean_absolute_difference_as_percent_of_the_mean_size": 1.0, "mean_absolute_difference_in_changes_between_members_as_percent_of_their_mean_size": 25.7}, "B2GP-PLYP-D3(BJ) against ωB97M-V": {"on_each_member's_sign": {"agree": 8, "disagree": 0}, "on_each_pair's_order": {"agree": 24, "disagree": 0, "too_close_to_tell": 4}, "mean_difference": -0.326, "mean_absolute_difference_as_percent_of_the_mean_size": 2.2, "mean_absolute_difference_in_changes_between_members_as_percent_of_their_mean_size": 20.2}, "CCSD(T) against ωB97M-V": {"on_each_member's_sign": {"agree": 8, "disagree": 0}, "on_each_pair's_order": {"agree": 24, "disagree": 0, "too_close_to_tell": 4}, "mean_difference": -0.291, "mean_absolute_difference_as_percent_of_the_mean_size": 2.0, "mean_absolute_difference_in_changes_between_members_as_percent_of_their_mean_size": 9.9}}}, {"quantity": "the threshold at 0 K of dissociative attachment, with the electron on what remains, in eV", "methods_and_checks": ["A threshold is the least energy that an electron has to bring for the parts at rest, with no barrier or resonance calculated, and a negative one means that the step gives out energy. Single points in PySCF, in a triple-zeta basis with diffuse functions (quadruple zeta for CCSD(T)), on ωB97X-D3(BJ) structures, with a shared spin–orbit shift and, unless the value is vertical, zero-point energy. A member may never have been made. Each ion has the lowest form that any start reached. Other isomers weren't searched for, and may lie lower. Thresholds of attachment aren't checked against measurements."], "members": [{"member": "e⁻ + ReO3H → ReO3⁻ + H (X = H)", "ωB97M-V": -0.17, "PBE0-D3(BJ)": 0.0, "r²SCAN-D4": 0.22, "B2GP-PLYP-D3(BJ)": 0.1, "CCSD(T)": -0.03}, {"member": "e⁻ + ReO3Me → ReO3⁻ + CH3 (X = Me)", "ωB97M-V": -0.17, "PBE0-D3(BJ)": 0.09, "r²SCAN-D4": 0.16, "B2GP-PLYP-D3(BJ)": 0.16, "CCSD(T)": -0.07}, {"member": "e⁻ + ReO3F → ReO3⁻ + F (X = F)", "ωB97M-V": 1.73, "PBE0-D3(BJ)": 1.99, "r²SCAN-D4": 2.41, "B2GP-PLYP-D3(BJ)": 2.15, "CCSD(T)": 1.89}, {"member": "e⁻ + ReO3Cl → ReO3⁻ + Cl (X = Cl)", "ωB97M-V": 0.47, "PBE0-D3(BJ)": 0.84, "r²SCAN-D4": 1.15, "B2GP-PLYP-D3(BJ)": 0.98, "CCSD(T)": 0.65}, {"member": "e⁻ + ReO3Br → ReO3⁻ + Br (X = Br)", "ωB97M-V": -0.21, "PBE0-D3(BJ)": 0.26, "r²SCAN-D4": 0.58, "B2GP-PLYP-D3(BJ)": 0.45, "CCSD(T)": 0.06}, {"member": "e⁻ + ReO3(NH2) → ReO3⁻ + NH2 (X = NH2, amido)", "ωB97M-V": 0.32, "PBE0-D3(BJ)": 0.63, "r²SCAN-D4": 0.8, "B2GP-PLYP-D3(BJ)": 0.73, "CCSD(T)": 0.44}, {"member": "e⁻ + ReO3(OH) → ReO3⁻ + OH (X = OH, hydroxo)", "ωB97M-V": 0.89, "PBE0-D3(BJ)": 1.18, "r²SCAN-D4": 1.48, "B2GP-PLYP-D3(BJ)": 1.32, "CCSD(T)": 1.05}, {"member": "e⁻ + ReO3(OMe) → ReO3⁻ + OCH3 (X = OMe, methoxo)", "ωB97M-V": 0.45, "PBE0-D3(BJ)": 0.72, "r²SCAN-D4": 1.0, "B2GP-PLYP-D3(BJ)": 1.0, "CCSD(T)": 0.7}], "agreement": {"margin": 0.05, "all methods": {"on_each_member's_sign": {"agree": 5, "disagree": 3}, "on_each_pair's_order": {"agree": 24, "disagree": 1, "too_close_to_tell": 3}}, "PBE0-D3(BJ) against ωB97M-V": {"on_each_member's_sign": {"agree": 5, "disagree": 2, "too_close_to_tell": 1}, "on_each_pair's_order": {"agree": 24, "disagree": 0, "too_close_to_tell": 4}, "mean_difference": 0.3, "mean_absolute_difference_as_percent_of_the_mean_size": 54.4, "mean_absolute_difference_in_changes_between_members_as_percent_of_their_mean_size": 13.5}, "r²SCAN-D4 against ωB97M-V": {"on_each_member's_sign": {"agree": 5, "disagree": 3}, "on_each_pair's_order": {"agree": 24, "disagree": 0, "too_close_to_tell": 4}, "mean_difference": 0.561, "mean_absolute_difference_as_percent_of_the_mean_size": 101.8, "mean_absolute_difference_in_changes_between_members_as_percent_of_their_mean_size": 25.4}, "B2GP-PLYP-D3(BJ) against ωB97M-V": {"on_each_member's_sign": {"agree": 5, "disagree": 3}, "on_each_pair's_order": {"agree": 24, "disagree": 0, "too_close_to_tell": 4}, "mean_difference": 0.448, "mean_absolute_difference_as_percent_of_the_mean_size": 81.2, "mean_absolute_difference_in_changes_between_members_as_percent_of_their_mean_size": 19.8}, "CCSD(T) against ωB97M-V": {"on_each_member's_sign": {"agree": 6, "disagree": 1, "too_close_to_tell": 1}, "on_each_pair's_order": {"agree": 24, "disagree": 0, "too_close_to_tell": 4}, "mean_difference": 0.172, "mean_absolute_difference_as_percent_of_the_mean_size": 31.3, "mean_absolute_difference_in_changes_between_members_as_percent_of_their_mean_size": 9.4}}}]}